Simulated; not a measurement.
{"property": "how strain changes a hop's barrier", "host": "wurtzite AlN", "formula": "AlN", "defect": "an interstitial Pt", "symbol": "Pt_i", "method": "Plane-wave PAW DFT, in a supercell of 160 sites with one k-point away from Γ, Gaussian smearing of 0.01 eV and no symmetry, at 0 K and without vibrations, dispersion or spin–orbit coupling. The starts are the lowest form and the highest saddle of the lowest path for long-range travel that a search with elastic bands had found in r²SCAN, without strain and with an older build. r²SCAN relaxed the atoms to 0.005 eV/Å without strain, and to 0.01 at each strain of the series. The saddle, to twice those forces, came from a minimum-mode search that tested its curvature and order once but not its ends, and was mostly followed by relaxations across that mode and our own Newton steps along it. HSE06 and PBEsol each moved the atoms again, without strain. Each method has its own lattice and elastic constants, and its cutoff's middle is 570 eV in r²SCAN, 510 eV in HSE06 and 510 eV in PBEsol. Each relaxed cell was searched for lower electronic states. A strained one starts from the unstrained structure and magnetic order, so another form may come lower under strain. Dipoles come from the stress less the perfect supercell's, averaged over the defect's own symmetry.", "known_error": "This kind missed its check against measurements. The main methods missed five measured migration volumes, all small, by 93% of their mean size on average. Only one was in a host with a gap, germanium, where r²SCAN has the right sign but over twice the size. No saddle's anisotropy was checked. A migration volume can depend on the supercell's size, mostly in oxides and Ge. In r²SCAN a larger supercell changed 13 of 77 migration volumes by over 10% and 0.5 Å³, with a median of 19% among those. Ten of them were among the 32 in oxides, and two among the five in Ge.", "definitions": "Strain and stress are positive in tension. The conventional cell's a lies along x and its b in the plane of x and y, and tensors are listed as xx, yy, zz, yz, xz and xy. The elastic dipole is minus the formation energy's slope in the strain, with the atoms' chemical potentials fixed. The relaxation volume is that energy's slope in the pressure, where 1 Å³ is 6.24 meV/GPa. It's the crystal's change of volume at a fixed number of sites. An atom's listed neighbours are only its nearest, and may leave out bonds that are over about a tenth longer. The barrier is the saddle's energy over the lowest form's, which needn't lie beside it, and leaves out the defect's formation. The migration dipole is the saddle's less the mean over the lowest form's orientations, and a positive migration volume means that pressure raises the barrier. Under biaxial strain the crystal is a film on the named plane with a free face, and under uniaxial stress a bar along the named direction with free sides, both by linear elasticity. Slopes are for the printed orientation under each equivalent plane or direction. The series takes at each sign the one that lowers the energy most, as if the defect could turn, and does so for the form and the saddle separately, so it gives the easiest copy of this hop, which needn't be enough for long-range travel. The barrier's slopes hold only while a strain splits the lowest form's orientations by less than kT.", "notes": ["This charge needn't be the stable one at a given Fermi level.", "Without strain, one such path runs only within one plane, or any equivalent one, and the search found none as low that spreads further."], "host_crystal": {"space_group": "P6_3mc", "a_b_c_Å": {"r²SCAN": [3.107, 3.107, 4.979], "HSE06": [3.105, 3.105, 4.968], "PBEsol": [3.113, 3.113, 4.982]}, "volume_per_atom_Å3": {"r²SCAN": 10.41, "HSE06": 10.37, "PBEsol": 10.45}, "bulk_modulus_GPa": {"r²SCAN": 210, "HSE06": 212, "PBEsol": 200}, "elastic_constants_in_r²SCAN_GPa": {"C11": 407, "C12": 137, "C13": 105, "C33": 383, "C44": 123, "C66": 135}, "band_gap_eV": {"r²SCAN": 4.91, "HSE06": 5.62, "PBEsol": 4.11}, "gap_under_pressure_meV_per_GPa": {"r²SCAN": 42.1, "HSE06": 43.7, "PBEsol": 41.2}}, "lowest_form": {"charge": 0, "net_spin_μB": 0, "structure_in_r²SCAN": {"point_group_within_0.1_Å": "1", "in_words": "One Pt lies between the sites, with 2 N at 1.97 to 2.09 Å, 2 Al at 2.18 to 2.29 Å, 1 Al at 2.54 Å and 2 Al at 2.70 to 2.82 Å. One Al lies between the sites, with 4 N at 1.83 to 2.10 Å, 1 Pt at 2.18 Å and 3 Al at 2.48 to 2.64 Å. A site of Al, which in the perfect crystal has 4 neighbours at a mean 1.89 Å, is empty, with 3 N at 2.03 to 2.15 Å and 1 N at 2.71 Å from its middle. The host's other largest moves are N by 0.81 Å, Al by 0.33 Å, N by 0.31 Å and Al by 0.31 Å.", "nearest_atoms_Å": ["Al 0.26 -0.30 -1.01", "Pt -0.35 0.45 0.95", "N 0.14 -2.12 -0.79", "N 1.80 0.76 -0.78", "N 0.14 -0.18 -2.96", "N 0.11 -0.16 2.77", "N -1.51 0.80 -0.75", "Al -1.65 0.81 2.81", "Al 0.11 -2.15 -2.66", "Al 1.82 0.83 -2.64", "Al -1.45 2.56 0.08", "Al -1.53 0.81 -2.60", "Al 1.69 0.79 2.68", "Al -2.97 -0.14 0.08"]}, "Bader_charges_and_volumes_in_r²SCAN": "Pt -0.76 e and 20.1 Å³; Al +2.48 e and 3.4 Å³; the perfect host's Al +2.50 e and 3.7 Å³; the perfect host's N -2.50 e and 17.1 Å³", "elastic_dipole_eV": {"r²SCAN": [23.5, 22.6, 30.1, 4.6, -5.7, -2.9], "HSE06": [23.3, 22.2, 29.9, 4.4, -5.6, -2.9], "PBEsol": [21.7, 21.1, 27.8, 4.3, -5.3, -2.7]}, "relaxation_volume_Å3": {"r²SCAN": 19.7, "HSE06": 19.2, "PBEsol": 19.1}}, "saddle": {"charge": 0, "net_spin_μB": 0, "structure_in_r²SCAN": {"point_group_within_0.1_Å": "m", "in_words": "One Pt lies between the sites, with 1 N at 2.05 Å, 2 N at 2.21 to 2.22 Å, 3 Al at 2.27 to 2.28 Å and 1 Al at 2.67 Å. The host's other largest moves are Al by 0.73 Å, Al by 0.73 Å, N by 0.58 Å and N by 0.57 Å.", "nearest_atoms_Å": ["Pt 0.00 0.00 0.00", "N -0.79 -0.46 -1.83", "N 0.82 -1.28 1.61", "N -0.69 1.35 1.62", "Al -0.69 1.49 -1.57", "Al 0.95 -1.35 -1.58", "Al -0.85 -0.49 2.06", "Al -2.20 -1.28 -0.81"]}, "Bader_charges_and_volumes_in_r²SCAN": "Pt -0.86 e and 20.3 Å³", "elastic_dipole_eV": {"r²SCAN": [24.3, 24.8, 37.8, -2.4, -4.1, -0.4], "HSE06": [24.4, 24.7, 36.7, -2.3, -4.0, -0.3], "PBEsol": [22.9, 23.5, 34.5, -2.2, -3.9, -0.5]}, "relaxation_volume_Å3": {"r²SCAN": 22.6, "HSE06": 22.0, "PBEsol": 22.0}}, "hop": {"largest_moves_between_its_ends": "Pt by (-0.8, 1.4, 0.0) Å, Al by (-0.1, 0.2, 1.1) Å and Al by (-0.1, 0.2, -1.1) Å", "barrier_eV": {"r²SCAN": 1.33, "HSE06": 1.32, "PBEsol": 1.26}, "migration_dipole_eV": {"r²SCAN": [1.3, 1.7, 7.7, -2.4, -4.1, -0.4], "HSE06": [1.6, 2.0, 6.9, -2.3, -4.0, -0.3], "PBEsol": [1.5, 2.1, 6.7, -2.2, -3.9, -0.5]}, "migration_volume_Å3": {"r²SCAN": 2.9, "HSE06": 2.8, "PBEsol": 2.9}, "slopes_of_the_barrier": {"meV_per_%_of_biaxial_strain": {"(0 0 1)": {"r²SCAN": 13, "HSE06": 3, "PBEsol": 4}}, "meV_per_%_of_strain_under_uniaxial_stress": {"[1 0 0], [1 1 0]": {"r²SCAN": 7, "HSE06": 4, "PBEsol": 5}, "[0 1 0]": {"r²SCAN": -1, "HSE06": -4, "PBEsol": -6}}}, "classical_rates_with_an_assumed_prefactor_of_1e13_per_s": {"at_400_°C": {"log10_of_hops_per_s": {"r²SCAN": 3.1, "HSE06": 3.1, "PBEsol": 3.6}, "factor_at_1_GPa_of_pressure": {"r²SCAN": 0.73, "HSE06": 0.74, "PBEsol": 0.73}, "range_of_the_methods_in_decades": 0.5}, "at_1000_°C": {"log10_of_hops_per_s": {"r²SCAN": 7.8, "HSE06": 7.8, "PBEsol": 8.0}, "factor_at_1_GPa_of_pressure": {"r²SCAN": 0.85, "HSE06": 0.85, "PBEsol": 0.85}, "range_of_the_methods_in_decades": 0.3}}}, "agreement_of_the_methods": "Each of the defect's volumes and slopes has 3 methods. Of the 4 that aren't close to zero, they agree on every sign, and their range is a median 3% of the largest size.", "series_in_r²SCAN": {"hydrostatic_pressure": {"volume_change_%": [-1.5, 0.0, 1.5], "pressure_GPa": [3.24, 0.0, -3.05], "lowest_form": {"change_in_formation_energy_meV": [391, 0, -381], "mean_distance_from_Pt_to_its_2_nearest_N_Å": [2.025, 2.03, 2.035]}, "saddle": {"change_in_formation_energy_meV": [448, 0, -438], "mean_distance_from_Pt_to_its_3_nearest_N_Å": [2.153, 2.16, 2.167]}, "barrier_eV": [1.383, 1.326, 1.269]}, "biaxial_strain_on_(0 0 1)": {"strain_%": [-2.0, -1.0, 0.0, 1.0, 2.0], "stress_GPa": [-10.58, -5.08, 0.0, 4.68, 8.97], "volume_change_per_unit_strain": 1.45, "lowest_form": {"change_in_formation_energy_meV": [525, 280, 0, -310, -650], "mean_distance_from_Pt_to_its_2_nearest_N_Å": [2.017, 2.024, 2.03, 2.036, 2.041]}, "saddle": {"change_in_formation_energy_meV": [473, 259, 0, -306, -659], "mean_distance_from_Pt_to_its_3_nearest_N_Å": [2.128, 2.142, 2.16, 2.18, 2.202]}, "barrier_eV": [1.274, 1.305, 1.326, 1.33, 1.317]}, "uniaxial_stress_along_[1 0 0]_unless_another_is_named": {"strain_%": [-1.0, 0.0, 1.0], "stress_GPa": [-3.56, 0.0, 3.39], "volume_change_per_unit_strain": 0.52, "lowest_form": {"direction": ["[1 1 0]", null, "[0 1 0]"], "change_in_formation_energy_meV": [64, 0, -140], "mean_distance_from_Pt_to_its_2_nearest_N_Å": [2.026, 2.03, 2.032]}, "saddle": {"direction": ["[1 0 0]", null, "[0 1 0]"], "change_in_formation_energy_meV": [87, 0, -110], "mean_distance_from_Pt_to_its_3_nearest_N_Å": [2.154, 2.16, 2.168]}, "barrier_eV": [1.349, 1.326, 1.356]}}, "run_times": ["r²SCAN relaxation and search for lower states of the perfect supercell, in the DFT code (160 atoms): 79 s on 8 vCPUs (AMD EPYC).", "r²SCAN relaxation and search for lower states, in the DFT code (161 atoms): 107 s on 8 vCPUs (AMD EPYC).", "r²SCAN relaxations and searches for lower states under strain of the perfect supercell, in the DFT code, 5 runs (160 atoms): 119 to 241 s each on 8 vCPUs (AMD EPYC).", "r²SCAN relaxations and searches for lower states under strain, in the DFT code (161 atoms): 1,112 s on 8 vCPUs (Intel Xeon).", "r²SCAN saddle search and search for lower states, in the DFT code (161 atoms): 574 s on 8 vCPUs (Intel Xeon).", "r²SCAN saddle searches and searches for lower states under strain, in the DFT code (161 atoms): 1,064 s on 8 vCPUs (Intel Xeon).", "HSE06 relaxation and search for lower states of the perfect supercell, in the DFT code (160 atoms): 27 s on one H200.", "HSE06 relaxation and search for lower states, in the DFT code (161 atoms): 22 s on one H200.", "HSE06 saddle search and search for lower states, in the DFT code (161 atoms): 21 s on one H200.", "PBEsol relaxation and search for lower states of the perfect supercell, in the DFT code (160 atoms): 36 s on 8 vCPUs (AMD EPYC).", "PBEsol relaxation and search for lower states, in the DFT code (161 atoms): 48 s on 8 vCPUs (AMD EPYC).", "PBEsol saddle search and search for lower states, in the DFT code (161 atoms): 56 s on 8 vCPUs (AMD EPYC)."]}